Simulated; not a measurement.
{"formula": "FrAuBr3", "space_group": "I4/mmm", "property": "electric field gradients and quadrupole couplings", "method": {"name": "r²SCAN+rVV10", "program": "dft", "known_error": "These runs use's own PAW data, which differ from the ground state's."}, "notes": ["The gradients are for atoms at rest. Vzz is the tensor's principal value of largest size. A coupling is the size of eQVzz/h, for the isotope's tabulated quadrupole moment Q (Stone, IAEA, INDC(NDS)-0833, 2021). A site's number counts its element's sites in the structure's order.", "Spin–orbit coupling is left out, which can move the gradients at and beside Au. In our tests it moved some heavy elements' by next to nothing, and Bi's in Bi₂Se₃ by over half.", "We haven't compared a gradient at Fr with measurement, so the known error doesn't cover it.", "The remaining notes are on the crystal's structure and ground state.", "Nearly all the compounds of Fr from which the hull is built are copies of like elements' compounds, so a missing competing phase is likelier than usual."], "caution": "The crystal's structure or ground state is in some doubt; see the notes after the results.", "values": {"sites": {"Fr": {"Vzz_1e21_V_per_m2": 0.81, "asymmetry": 0.0}, "Au1": {"Vzz_1e21_V_per_m2": -30.9, "asymmetry": 0.0, "Vzz_axis": "along c (towards a neighbouring Br)", "isotope": "197Au", "quadrupole_coupling_size_MHz": 408, "highest_NQR_line_MHz": 204}, "Au2": {"Vzz_1e21_V_per_m2": 4.68, "asymmetry": 0.0, "Vzz_axis": "along c", "isotope": "197Au", "quadrupole_coupling_size_MHz": 61.9, "highest_NQR_line_MHz": 30.9}, "Br1": {"Vzz_1e21_V_per_m2": 40.8, "asymmetry": 0.0, "isotope": "79Br", "quadrupole_coupling_size_MHz": 305, "highest_NQR_line_MHz": 152}, "Br2": {"Vzz_1e21_V_per_m2": 56.2, "asymmetry": 0.06, "isotope": "79Br", "quadrupole_coupling_size_MHz": 420, "highest_NQR_line_MHz": 210}}}, "structure": {"cell": {"a": 7.726, "c": 11.339}, "sites": [["Fr", "4d", 0, 0.5, 0.25], ["Au", "2a", 0, 0, 0], ["Au", "2b", 0, 0, 0.5], ["Br", "4e", 0, 0, 0.2156], ["Br", "8h", 0.272, 0.272, 0]], "relaxed_in": "r²SCAN+rVV10", "starting_structure": "a guess, made by putting other elements into another crystal's structure, with its cell estimated from like compounds, by learned potentials and a fit to DFT's volumes"}, "ground_state": {"method": "r²SCAN+rVV10", "program": "dft", "energy_above_hull_meV_per_atom": 0, "magnetic_order": "none"}, "notes_on_the_results": {"notes": ["By Löwdin's projections in the DFT code, Au1's d orbitals hold 9.63 electrons, and dxy + dx²−y² − (dxz + dyz)/2 − dz² is +0.20, with z along the axis of Vzz; Au2's d orbitals hold 9.44 electrons, and dxy + dx²−y² − (dxz + dyz)/2 − dz² is −0.41, with z along the axis of Vzz. These counts move charge from anions to cations, so they compare only between sites with like neighbours, and to about 0.03 electron. A positive imbalance makes Vzz more positive, but uneven p orbitals, which aren't counted, often outweigh it.", "The gradient at Au1 and Au2 is less sure than the known error says. Those of linear gold(I) were 11 to 38% too small, and those of square-planar gold(III) up to 1.9 mm/s off, most of all where the measured one is near zero.", "The remaining notes are on the crystal's structure and ground state.", "The crystal's relaxation began in space group C2/m with 10 atoms in the primitive cell, and ended within 0.03 Å of the higher symmetry of space group I4/mmm.", "In our tests on compounds of Rh, Ir, Pd, Pt or Au with oxygen or a halogen, so narrow a gap in r²SCAN+rVV10 was typically 45 to 65% narrower than HSE06's, which may itself be too wide."]}, "run_times": {"this_property": ["r²SCAN+rVV10 single point with electric field gradients (10 atoms, 5×5×5 k-mesh): 26 s on 4 vCPUs (Intel Xeon).", "r²SCAN+rVV10 single point (10 atoms, 5×5×5 k-mesh): 26 s on 16 vCPUs (Intel Xeon).", "Together these used 8.7 vCPU-minutes."]}}